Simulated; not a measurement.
{"formula": "Cs2HgCl4", "space_group": "Pnma", "property": "relaxed structure and ground state", "method": {"name": "SCAN", "program": "VASP 6.6.1", "in_general": "The crystal is relaxed with density functional theory in VASP, a plane-wave PAW code, using SCAN, a meta-GGA functional, with spin. DFT starts from a learned potential's guess (PET-MAD or PET-OMat) where that lies near the starting structure, and from the starting structure too where the guess goes far. A few collinear magnetic orders are tried wherever a moment survives, and the relaxation keeps the starting symmetry unless such an order lowers it. All this is at 0 K, for perfectly ordered crystals, without zero-point energy, spin–orbit coupling, a Hubbard U or long-range dispersion forces. VASP gives the energies, forces and stresses, and our own optimiser moves the atoms and the cell, with the stress corrected for the finite cutoff."}, "structure": {"cell": {"a": 9.876, "b": 7.477, "c": 13.514}, "sites": [["Cs", "4c", 0.0136, 0.25, 0.1767], ["Cs", "4c", 0.3882, 0.25, 0.9242], ["Hg", "4c", 0.2935, 0.25, 0.5746], ["Cl", "4c", 0.0404, 0.25, 0.9151], ["Cl", "4c", 0.1738, 0.25, 0.4087], ["Cl", "8d", 0.1797, 0.5112, 0.6552]], "relaxed_in": "SCAN", "starting_structure": "a calculated one from the Materials Project", "before_relaxation": {"space_group": "Pnma", "cell": {"a": 9.948, "b": 7.573, "c": 13.672}, "sites": [["Cs", "4c", 0.0157, 0.25, 0.1773], ["Cs", "4c", 0.3851, 0.25, 0.9252], ["Hg", "4c", 0.2881, 0.25, 0.5756], ["Cl", "4c", 0.0354, 0.25, 0.9144], ["Cl", "4c", 0.1788, 0.25, 0.4069], ["Cl", "8d", 0.1754, 0.5139, 0.6519]]}}, "values": {"volume_Å3_per_atom": 35.64, "density_g_per_cm3": 4.05, "formation_energy_eV_per_atom": -1.662, "band_gap_eV": 3.33, "least_direct_gap_eV": 3.33, "magnetic_order": "none"}, "notes_on_the_results": {"notes": ["Relaxed Cs₂HgCl₄: space group Pnma, 28 atoms in the primitive cell, 35.64 Å³ per atom, 4.05 g/cm³", "Neighbours: Cs1 has 9 Cl (7 at 3.46 to 3.55 and 2 at 3.98 Å). Cs2 has 8 Cl at 3.44 to 3.79 Å. Hg has 4 Cl (1 at 2.44, 2 at 2.50 and 1 at 2.53 Å) [HgCl₄ tetrahedron, angles 100 to 121°]. Cl1 has 1 Hg at 2.44 Å and 4 Cs (1 at 3.44, 1 at 3.55 and 2 at 3.98 Å). Cl2 has 1 Hg at 2.53 Å and 5 Cs at 3.51 to 3.79 Å. Cl3 has 1 Hg at 2.50 Å and 4 Cs at 3.46 to 3.66 Å.", "Formation energy: −1.662 eV per atom, from bcc Cs (space group Im-3m), simple cubic Hg (space group Pm-3m; SCAN puts this form 1 meV per atom lower than α-Hg) and Cl₂ molecules.", "Magnetism: no moments survive from a start with parallel spins.", "Band gap (SCAN): 3.33 eV, direct, at Γ."]}, "run_times": {"this_calculation": ["The learned potential PET-MAD, first guess at the structure, which DFT may not use (28 atoms): 12 s on 4 vCPUs (AMD EPYC).", "VASP, SCAN single point (28 atoms, 8 k-points, spin-polarised, light settings): 7.9 min on 16 vCPUs (AMD EPYC).", "The learned potential PET-OMat, finite-difference Hessian to precondition DFT's relaxation, 2 runs (28 atoms): 11 to 12 s each on 4 vCPUs (AMD EPYC).", "VASP, SCAN relaxation, 2 runs (28 atoms): 78 min (8 k-points, 23 steps) and 79 min (24 k-points, 13 steps) on 16 vCPUs.", "VASP, SCAN single point with band energies (28 atoms, 12 k-points, bands at 32 k-points): 26 min on 16 vCPUs (AMD EPYC).", "Together these used 51 vCPU-hours."]}}